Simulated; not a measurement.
{"formula": "Fe4AlSi3", "space_group": "P4/mmm", "property": "relaxed structure and formation energy", "method": {"name": "r²SCAN", "program": "dft", "known_error": "On alloys and other crystals with few anions or none in our tests, it missed measured formation enthalpies by 0.05 eV per atom and volumes by 1.5% on average. Its competing phases and elements may have used one too. Put on one zero, their energies agreed within 0.13 meV per atom in nine of ten, but about one magnetic run in fifty ended in another state."}, "notes": ["A learned potential took the relaxation's first steps, and DFT finished it. No distortion of lower symmetry was looked for, except any that an order of spins or orbitals brings, so the crystal may be unstable against one.", "The hull is built from a list of measured and predicted phases of these elements, in the same method. Most of those were relaxed by a learned potential and then loosely by DFT, which in a few left the potential's cell as it was.", "In our tests the cohesive energies of 22 transition metals missed by 0.4 eV per atom on average, and a compound carries its elements' errors in proportion.", "The states at the Fermi level are averaged over about 0.1 eV.", "A label such as Si1 counts that element's sites, in the structure's order.", "The formation energy is relative to ferromagnetic bcc Fe, fcc Al and diamond Si.", "Our list of phases has no other structure of this formula, so none was compared.", "r²SCAN puts the magnetic metals Cr, Fe and Co too low in energy beside many of their compounds, so one that has been made can seem unstable, most of all where that element is among its competing phases. In our tests, the formation energies of CoSb, Co₂P, Zr₂Co, HfCo₂, FeGe, FeSi and Cr₃Si lay about 0.1 to 0.2 eV per atom above measured ones, but those of Pt's alloys with Cr or Fe (CrPt₃, FePt, FePt₃ and Fe₃Pt) lay about as far below."], "values": {"formation_energy_eV_per_atom": -0.295, "energy_above_hull_meV_per_atom": 1, "cohesive_energy_eV_per_atom": 4.83, "band_gap_eV": 0.0, "states_at_fermi_level_per_eV_per_atom": 0.26, "unenhanced_sommerfeld_coefficient_mJ_per_K2_per_mol_of_atoms": 0.62, "density_g_per_cm3": 6.69, "volume_Å3_per_atom": 10.38, "magnetic_order": "none", "dimensions_of_bonding": 3, "is_polar": false, "nearest_neighbours_Å": {"Fe–Si": 2.36, "Fe–Al": 2.4}, "neighbours": {"Fe": "6 Si (4 at 2.36 and 2 at 2.40 Å), 2 Al at 2.40 Å and 6 Fe (1 at 2.67, 4 at 2.75 and 1 at 2.84 Å)", "Al": "8 Fe at 2.40 Å and 6 Si at 2.75 Å", "Si1": "8 Fe at 2.36 Å, 4 Si at 2.75 Å and 2 Al at 2.75 Å", "Si2": "8 Fe at 2.40 Å, 4 Al at 2.75 Å and 2 Si at 2.75 Å", "Si3": "8 Fe at 2.36 Å and 6 Si at 2.75 Å"}, "shortest_distances_of_other_pairs_Å": {"Al–Al": 3.88}, "lowest_mixture_of_other_formulas": [{"formula": "Fe6AlSi5", "space_group": "Immm", "share_of_atoms": 0.9, "formation_energy_eV_per_atom": -0.302, "structure_is_by_analogy": true}, {"formula": "Fe3Al4", "space_group": "C2/m", "share_of_atoms": 0.07, "formation_energy_eV_per_atom": -0.251, "structure_is_by_analogy": true}, {"formula": "Fe2Al", "space_group": "P-3m1", "share_of_atoms": 0.03, "formation_energy_eV_per_atom": -0.227, "structure_is_from": "Alexandria"}], "energy_above_that_mixture_meV_per_atom": 1}, "structure": {"cell": {"a": 3.883, "c": 5.505}, "sites": [["Fe", "4i", 0, 0.5, 0.2576], ["Al", "1a", 0, 0, 0], ["Si", "1b", 0, 0, 0.5], ["Si", "1c", 0.5, 0.5, 0], ["Si", "1d", 0.5, 0.5, 0.5]], "relaxed_in": "r²SCAN", "before_relaxation": {"source": "a calculated one from the Alexandria database", "space_group": "P4/mmm", "cell": {"a": 3.921, "c": 5.561}, "sites": [["Fe", "4i", 0, 0.5, 0.2576], ["Al", "1a", 0, 0, 0], ["Si", "1b", 0, 0, 0.5], ["Si", "1c", 0.5, 0.5, 0], ["Si", "1d", 0.5, 0.5, 0.5]]}}, "notes_on_the_results": {"notes": ["The relaxed crystal is itself among the listed phases, one from Alexandria.", "No lower state came from starting with parallel or opposed spins."]}, "run_times": {"relaxation_and_ground_state": ["The learned potential PET-OMat, first guess at the structure, which DFT may not use (8 atoms): 9 s on 4 vCPUs (AMD EPYC).", "r²SCAN single point, 19 runs: from 4 s (8 atoms, 392 k-points, light settings) to 16 s (8 atoms, 360 k-points, spin-polarised, light settings) on 4 vCPUs (AMD EPYC), summing to 3.6 min.", "r²SCAN single point (16 atoms, 200 k-points, spin-polarised, light settings): 6 s on 16 vCPUs (AMD EPYC).", "r²SCAN relaxation (8 atoms, 490 k-points, 6 steps): 13 s on 4 vCPUs (AMD EPYC).", "r²SCAN relaxation, 2 runs (8 atoms, 392 k-points, spin-polarised, 7 steps): 13 to 14 s each on 16 vCPUs (AMD EPYC).", "r²SCAN single point with band energies (8 atoms, 490 k-points, bands at 224 k-points): 13 s on 4 vCPUs (AMD EPYC).", "Together these used 26 vCPU-minutes."]}}